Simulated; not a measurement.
{"formula": "MgCoRu2C", "space_group": "P4/mmm", "property": "magnetic ground state among collinear orders", "method": {"name": "r²SCAN", "program": "dft", "known_error": "On metals of V to Ni other than oxides and halides in our tests, it told rightly whether a magnet has a net moment or is an antiferromagnet in 82 of 96, made strong magnets' net moments 14% too large on average, and gave moments to 13 of 22 that have no magnetic order. Its competing phases and elements may have used any of our builds. Put on one zero, their energies agreed within 0.13 meV per atom in nine of ten, but about one magnetic run in fifty ended in another state."}, "notes": ["The moments are spins alone, and a site's is that within a sphere whose radius is about 0.4 of its atom's shortest bond.", "r²SCAN puts the magnetic metals Cr, Fe and Co too low in energy beside many of their compounds, so one that has been made can seem unstable, most of all where that element is among its competing phases.", "Plain r²SCAN's moments in the antiferromagnetic metals that we tested were about right where the measured ones are large, but 1 to 2 μB too high where those are about 2 μB or less. Plain r²SCAN also gives moments, small or large, to many metals that have no magnetic order."], "caution": "Some of these results are doubtful; see the notes after them.", "values": {"magnetic_order": "antiferromagnetic", "kind_of_order_is_decided_in_this_method": true, "net_moment_μB_per_formula_unit": 0.0, "site_moments_μB": {"Co": [1.46, -1.46]}, "list_of_orders": [{"order": "the ground state's order (spins opposed in none of the Co–Co pairs at 3.81 Å and all at 4.05 Å)", "energy_meV_per_magnetic_atom": -80}, {"order": "spins opposed in all of the Co–Co pairs at 3.81 Å and none at 4.05 Å", "energy_meV_per_magnetic_atom": -29}, {"order": "parallel spins", "energy_meV_per_magnetic_atom": 0}, {"order": "spins opposed in none of the Co–Co pairs at 3.81 Å and half at 4.05 Å", "energy_meV_per_magnetic_atom": 7.4}]}, "structure": {"cell": {"a": 4.042, "c": 3.793}, "sites": [["Mg", "1a", 0, 0, 0], ["Co", "1c", 0.5, 0.5, 0], ["Ru", "2e", 0, 0.5, 0.5], ["C", "1d", 0.5, 0.5, 0.5]], "relaxed_in": "r²SCAN", "starting_structure": "a calculated one from the Alexandria database"}, "ground_state": {"method": "r²SCAN", "program": "dft", "energy_above_hull_meV_per_atom": 92}, "notes_on_the_results": {"notes": ["By their coarse meshes of k-points, the list's energies can be several meV off.", "Spins are parallel out to 3.79 Å, and opposed in all of the Co–Co pairs at 4.04 Å and in all at 5.54 Å. The spins form alternating (110) layers, 2.9 Å apart.", "This is the lowest state found from eight collinear starts. The list's distances and energies, per Co, are from rougher runs with fewer k-points, on the structure relaxed from parallel spins. With the two compared states relaxed and with the full k-points, this state lies 83 meV per Co below parallel spins. The list leaves out further states, from +44 up."]}}